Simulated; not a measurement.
{"material": "amorphous SiO₂/largely crystalline HfO₂ with an oxide layer of 50% La and 50% Pr", "family": "dipole layers between amorphous silica and largely crystalline hafnia", "design": {"dopant": "Pr", "codopant": "La", "share": 50}, "added_cations_1e14_per_cm2": {"La": 3.63, "Pr": 3.63}, "method": "Learned potentials made this structure. NEP89 quenched the two films, and PET-MAD relaxed them, and then, with every mass set to 25 u, melted the middle of the stack at 5000 K, held it at 3200 K for 4.5 ps, cooled it to 1400 K in 9 ps and then to 100 K, and relaxed it. r²SCAN in our DFT code at 500 eV (PAW, Γ point, dipole correction) then relaxed it for up to 12 steps, towards 0.12 eV/Å. Atoms tagged 0 stayed where the potentials put them, and those tagged 2 moved as one body. The undoped stacks' and crystalline oxides' values were calculated beforehand in our DFT code, with the same PAW files. A threshold shift is the vacuum step of a blank, which is the same stack with a layer of HfO₂, less this stack's. The learned potential is poor for open 4f shells, so it melted La in place of Pr, and only the DFT relaxation tells the two apart. There Pr is trivalent, with its 4f electrons held in the core, so their levels are left out of the gap.", "check_against_measurements": "This method missed its check: for six elements, differences between mean shifts were 0.32 V off, where 0.25 was allowed and predicting no change gives 0.44. That supports a large change's direction, and not its size. The other quantities are unchecked. No measured shift was compared for Pr.", "limits": "There is no silicon channel, gate metal or fixed charge, and the layer was put at the interface by hand. The potentials have no explicit long-range electrostatics. PET-MAD's energies favour large dipoles more than r²SCAN's do, so it probably exaggerates differences between layers. The slab's free faces can set its gap. The melt's height is fixed by an assumed volume for each oxide, which the added thickness mostly repeats.", "note": "This is one small glass. Its step scatters from glass to glass by 0.6 to 1.2 V, depending on the layer, so only the mean of many is a prediction. A state's shares are as our DFT code divides it among the atoms, and another division would give other shares.", "caution": "Some of these results are doubtful; see the notes after them.", "zero_of_the_shifts": "The blank only adds HfO₂ to HfO₂, which should shift nothing, yet its vacuum step lies 0.26 ± 0.05 V from that of the stack with no layer, for an unknown cause. So the zero of these shifts is unsure by about that much, and those from the blank were mostly more negative than the measured ones.", "threshold_shift_of_all_cells_V": {"mean": -0.665, "standard_error": 0.074, "cells": 126, "mean_from_the_stack_with_no_layer": -0.4}, "r2SCAN": {"vacuum_step_hafnia_less_silica_eV": -1.558, "slab_gap_eV": 3.861, "highest_filled_state_shares": {"Si": 0.02, "O": 0.94, "Hf": 0.03, "La": 0.0, "Pr": 0.0}, "lowest_empty_state_shares": {"Si": 0.0, "O": 0.4, "Hf": 0.59, "La": 0.0, "Pr": 0.01}, "threshold_shift_V": -0.221, "largest_force_left_eV_per_angstrom": 0.041, "dopants": {"La": {"effective_coordination_number": 4.46, "oxygen_bond_angstrom": 2.378, "share_of_its_oxygens_on_Si": 0.73, "share_of_its_oxygens_on_Hf": 0.13}, "Pr": {"effective_coordination_number": 5.5, "oxygen_bond_angstrom": 2.456, "share_of_its_oxygens_on_Si": 0.5, "share_of_its_oxygens_on_Hf": 0.55}}, "Si_O_Si_bridges": 37, "oxygens_on_one_Si": 22, "O_O_bonds": 0}, "structure_from_the_learned_potentials": {"cell_angstrom": [10.5, 10.5, 30.0], "elements": "Si O O Si O O O O O O O O O O Si O O O O Si O Si O Si O O O Si O O Si O Si Si O O O O O Si O O Si Si Si Si Si O O O O O O Si Si O O O Si Si Si Si O O O O O O Si Si O O O O O Hf O O Hf Hf O O O Hf Hf O Hf O Hf O O Hf O O O O O O O O O O Hf Hf O Hf O Hf Hf Hf O O Hf O O O O O O O O Hf O O O O O O Hf O O Hf O Hf Hf O Hf O Hf Hf Hf O O O La Pr O Pr O La La O O O O O Pr Pr O O La O O O", "tags": "01100000110010110111111101010010011001101110101111100110110000110000011012222112121222122211122222122121112111112111221112112121122211112221212211111111111111111111", "positions_angstrom": [[5.218, 5.362, 8.215], [0.376, 4.466, 9.825], [10.264, 1.999, 9.565], [4.324, 3.213, 6.326], [1.137, 1.319, 6.142], [6.629, 0.207, 6.345], [0.399, 10.289, 8.296], [4.559, 6.758, 7.656], [4.101, 4.691, 12.501], [2.102, 1.282, 12.758], [2.836, 3.386, 5.684], [2.194, 7.564, 6.872], [0.9, 8.572, 10.333], [7.838, 1.337, 8.462], [1.05, 3.009, 9.468], [8.845, 6.221, 10.13], [4.456, 1.588, 6.455], [9.125, 9.349, 10.067], [5.148, 9.515, 10.871], [10.185, 0.281, 16.052], [5.386, 5.315, 9.783], [4.215, 9.983, 9.623], [3.077, 0.445, 10.261], [8.639, 1.695, 12.529], [0.028, 6.51, 5.724], [7.317, 2.104, 13.439], [10.154, 7.907, 7.877], [1.721, 0.219, 13.987], [5.563, 3.87, 5.45], [4.366, 4.037, 7.749], [3.747, 3.608, 15.944], [4.326, 9.26, 6.504], [7.028, 4.199, 6.152], [9.38, 4.959, 9.324], [9.29, 7.386, 12.397], [3.38, 8.829, 8.868], [7.637, 2.713, 6.36], [6.88, 7.578, 11.292], [4.482, 1.914, 11.92], [1.472, 2.885, 6.421], [3.035, 0.024, 14.953], [0.037, 9.196, 16.046], [6.057, 7.637, 14.563], [0.607, 7.782, 6.554], [3.843, 6.166, 13.048], [0.201, 0.11, 6.675], [8.145, 6.593, 11.558], [4.277, 7.295, 11.944], [5.815, 0.792, 16.55], [9.68, 2.906, 12.736], [5.855, 8.27, 16.044], [1.792, 2.91, 8.012], [9.182, 0.542, 6.364], [5.543, 8.278, 11.816], [8.64, 2.122, 9.609], [9.522, 5.233, 7.773], [2.264, 3.924, 15.347], [2.125, 2.786, 10.69], [10.381, 8.952, 9.109], [7.81, 1.194, 6.86], [5.103, 0.162, 6.896], [3.623, 8.076, 7.443], [7.939, 1.761, 11.013], [8.316, 3.731, 9.513], [5.194, 0.178, 8.504], [0.514, 9.245, 5.84], [6.644, 5.122, 7.447], [0.252, 3.848, 5.948], [9.777, 5.136, 6.186], [3.007, 1.576, 11.402], [4.831, 6.552, 14.354], [8.309, 4.967, 5.464], [3.75, 1.782, 19.52], [5.44, 8.467, 22.725], [5.441, 5.748, 22.541], [1.943, 7.003, 24.122], [1.942, 5.749, 22.541], [3.536, 2.486, 17.13], [8.948, 7.84, 20.586], [5.438, 1.747, 24.114], [3.42, 9.75, 20.948], [3.688, 0.454, 24.479], [6.143, 3.147, 18.351], [7.189, 9.585, 23.011], [0.19, 4.34, 23.028], [1.937, 3.222, 22.732], [4.964, 6.855, 17.365], [7.187, 2.895, 24.548], [8.937, 1.748, 24.117], [8.94, 3.226, 22.735], [0.263, 1.016, 17.396], [4.086, 3.698, 18.821], [10.229, 4.734, 14.7], [7.189, 8.149, 24.544], [1.933, 0.499, 22.527], [8.944, 5.754, 22.547], [8.937, 0.5, 22.528], [1.942, 8.47, 22.724], [0.504, 6.972, 20.218], [0.188, 2.894, 24.55], [5.438, 0.497, 22.527], [2.14, 4.531, 18.597], [3.69, 4.337, 23.021], [1.925, 8.441, 20.387], [0.095, 9.443, 20.926], [5.625, 7.342, 20.514], [3.692, 8.151, 24.543], [1.868, 5.34, 20.383], [9.172, 3.012, 20.433], [2.345, 0.984, 20.526], [5.848, 8.816, 13.378], [3.492, 4.201, 20.825], [5.441, 7.001, 24.123], [5.222, 5.614, 19.211], [3.286, 7.015, 20.437], [8.306, 3.171, 16.371], [7.187, 0.453, 24.483], [3.693, 5.706, 24.496], [3.259, 7.899, 16.957], [4.843, 3.1, 14.873], [4.261, 4.897, 16.874], [3.691, 9.586, 23.007], [0.422, 1.634, 20.255], [8.495, 1.4, 19.129], [7.191, 5.706, 24.501], [9.119, 4.126, 18.793], [8.941, 8.472, 22.733], [7.17, 8.762, 20.99], [10.119, 0.147, 19.099], [5.44, 3.222, 22.729], [0.198, 5.707, 24.504], [1.937, 1.747, 24.115], [7.443, 3.941, 20.821], [7.404, 1.76, 17.334], [10.144, 9.079, 11.843], [0.223, 4.248, 20.957], [0.192, 9.588, 23.009], [0.185, 0.453, 24.484], [8.943, 7.004, 24.129], [7.196, 4.833, 18.858], [7.19, 4.34, 23.026], [10.406, 6.485, 16.74], [3.688, 2.895, 24.544], [0.195, 8.15, 24.543], [1.567, 7.511, 15.431], [8.534, 7.859, 16.669], [7.531, 6.529, 20.021], [3.819, 10.474, 17.348], [9.121, 8.859, 18.866], [8.04, 4.436, 14.416], [5.872, 3.801, 11.288], [0.51, 0.991, 14.817], [2.299, 6.283, 13.514], [5.303, 8.239, 18.826], [7.506, 6.954, 14.567], [1.18, 9.335, 13.345], [5.373, 1.037, 14.139], [0.26, 4.187, 16.924], [7.008, 6.079, 17.268], [9.207, 0.192, 12.657], [1.248, 4.006, 13.228], [1.784, 10.06, 19.069], [8.562, 0.324, 16.249], [7.578, 5.217, 12.204]]}, "structure_after_r2SCAN": {"cell_angstrom": [10.5, 10.5, 30.0], "elements": "Si O O Si O O O O O O O O O O Si O O O O Si O Si O Si O O O Si O O Si O Si Si O O O O O Si O O Si Si Si Si Si O O O O O O Si Si O O O Si Si Si Si O O O O O O Si Si O O O O O Hf O O Hf Hf O O O Hf Hf O Hf O Hf O O Hf O O O O O O O O O O Hf Hf O Hf O Hf Hf Hf O O Hf O O O O O O O O Hf O O O O O O Hf O O Hf O Hf Hf O Hf O Hf Hf Hf O O O La Pr O Pr O La La O O O O O Pr Pr O O La O O O", "tags": "01100000110010110111111101010010011001101110101111100110110000110000011012222112121222122211122222122121112111112111221112112121122211112221212211111111111111111111", "positions_angstrom": [[5.218, 5.362, 8.215], [0.362, 4.465, 9.833], [10.26, 1.994, 9.556], [4.324, 3.213, 6.326], [1.137, 1.319, 6.142], [6.629, 0.207, 6.345], [0.399, 10.289, 8.296], [4.559, 6.758, 7.656], [3.977, 4.67, 12.379], [2.033, 1.212, 12.692], [2.836, 3.386, 5.684], [2.194, 7.564, 6.872], [0.891, 8.546, 10.326], [7.838, 1.337, 8.462], [1.033, 3.013, 9.456], [8.815, 6.217, 10.109], [4.456, 1.588, 6.455], [9.118, 9.35, 10.056], [5.117, 9.547, 10.875], [10.162, 0.141, 15.977], [5.397, 5.312, 9.779], [4.201, 9.991, 9.608], [3.038, 0.452, 10.198], [8.608, 1.646, 12.511], [0.028, 6.51, 5.724], [7.28, 2.043, 13.408], [10.154, 7.907, 7.877], [1.699, 0.142, 13.924], [5.563, 3.87, 5.45], [4.366, 4.037, 7.749], [3.697, 3.533, 15.813], [4.326, 9.26, 6.504], [7.028, 4.199, 6.152], [9.364, 4.953, 9.32], [9.233, 7.356, 12.373], [3.38, 8.829, 8.868], [7.637, 2.713, 6.36], [6.84, 7.589, 11.242], [4.428, 1.862, 11.901], [1.472, 2.885, 6.421], [3.035, -0.004, 14.868], [0.028, 9.06, 15.988], [5.989, 7.568, 14.5], [0.607, 7.782, 6.554], [3.771, 6.153, 12.93], [0.201, 0.11, 6.675], [8.084, 6.585, 11.521], [4.228, 7.29, 11.849], [5.791, 0.694, 16.415], [9.637, 2.871, 12.716], [5.77, 8.162, 15.992], [1.792, 2.91, 8.012], [9.182, 0.542, 6.364], [5.5, 8.272, 11.772], [8.636, 2.116, 9.607], [9.522, 5.233, 7.773], [2.212, 3.903, 15.254], [2.1, 2.782, 10.684], [10.381, 8.952, 9.109], [7.81, 1.194, 6.86], [5.103, 0.162, 6.896], [3.623, 8.076, 7.443], [7.929, 1.72, 10.995], [8.31, 3.72, 9.514], [5.194, 0.178, 8.504], [0.514, 9.245, 5.84], [6.644, 5.122, 7.447], [0.252, 3.848, 5.948], [9.777, 5.136, 6.186], [2.954, 1.541, 11.37], [4.77, 6.491, 14.238], [8.309, 4.967, 5.464], [3.703, 1.56, 19.302], [5.422, 8.253, 22.586], [5.424, 5.534, 22.401], [1.926, 6.788, 23.983], [1.925, 5.535, 22.401], [3.48, 2.375, 16.963], [8.938, 7.656, 20.454], [5.42, 1.533, 23.974], [3.378, 9.562, 20.809], [3.671, 0.24, 24.339], [6.111, 2.997, 18.221], [7.172, 9.37, 22.871], [0.173, 4.126, 22.889], [1.92, 3.008, 22.592], [4.907, 6.734, 17.295], [7.169, 2.68, 24.409], [8.919, 1.533, 23.977], [8.922, 3.011, 22.596], [0.231, 0.904, 17.308], [4.061, 3.523, 18.68], [10.235, 4.762, 14.6], [7.171, 7.934, 24.405], [1.916, 0.284, 22.388], [8.926, 5.539, 22.407], [8.919, 0.286, 22.388], [1.924, 8.255, 22.585], [0.475, 6.789, 20.114], [0.17, 2.679, 24.41], [5.421, 0.282, 22.387], [2.083, 4.366, 18.45], [3.672, 4.123, 22.881], [1.911, 8.254, 20.196], [0.086, 9.249, 20.784], [5.619, 7.154, 20.414], [3.674, 7.936, 24.404], [1.832, 5.151, 20.24], [9.142, 2.828, 20.3], [2.32, 0.805, 20.385], [5.785, 8.78, 13.349], [3.444, 3.967, 20.673], [5.423, 6.786, 23.984], [5.202, 5.437, 19.12], [3.245, 6.814, 20.305], [8.325, 3.016, 16.26], [7.169, 0.238, 24.344], [3.676, 5.491, 24.356], [3.175, 7.742, 16.926], [4.781, 3.051, 14.732], [4.237, 4.774, 16.787], [3.673, 9.371, 22.867], [0.381, 1.435, 20.161], [8.453, 1.225, 19.015], [7.173, 5.492, 24.361], [9.092, 3.943, 18.671], [8.923, 8.257, 22.593], [7.159, 8.584, 20.871], [10.078, -0.022, 18.982], [5.423, 3.007, 22.59], [0.18, 5.492, 24.364], [1.919, 1.533, 23.976], [7.414, 3.748, 20.696], [7.384, 1.617, 17.217], [10.122, 9.033, 11.827], [0.208, 4.046, 20.826], [0.174, 9.373, 22.869], [0.168, 0.238, 24.344], [8.925, 6.79, 23.99], [7.173, 4.684, 18.735], [7.172, 4.125, 22.886], [10.286, 6.335, 16.758], [3.67, 2.68, 24.405], [0.177, 7.936, 24.403], [1.467, 7.284, 15.417], [8.47, 7.77, 16.584], [7.52, 6.347, 19.922], [3.746, 10.42, 17.21], [9.057, 8.702, 18.75], [8.05, 4.373, 14.34], [5.812, 3.763, 11.261], [0.481, 0.878, 14.762], [2.229, 6.28, 13.396], [5.282, 8.076, 18.76], [7.444, 6.9, 14.498], [1.173, 9.254, 13.294], [5.326, 0.964, 14.052], [0.204, 4.042, 16.817], [6.978, 5.956, 17.176], [9.194, 0.152, 12.649], [1.227, 4.012, 13.098], [1.754, 9.914, 18.923], [8.539, 0.139, 16.187], [7.501, 5.208, 12.158]]}, "notes_on_the_results": {"known_limit": "Where our DFT code holds a lanthanide's 4f shell in the core, it uses pslibrary's PAW files with an added f projector. That projector was set by agreement with VASP, so a repeat in VASP isn't wholly independent. "}, "run_times": ["melt and quench of 2 cells with the learned potential PET-MAD, 64 runs (164 atoms): 2,612 to 6,873 s each on 4 vCPUs (AMD EPYC, Intel Xeon).", "r²SCAN relaxation in our DFT code, 126 runs (164 atoms): 172 to 1,145 s each on 16 vCPUs (AMD EPYC, Intel Xeon).", "HSE06 single point in our DFT code, 4 runs (164 atoms): 485 to 807 s each on 16 vCPUs (AMD EPYC, Intel Xeon)."]}